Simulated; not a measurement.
{"formula": "TlFe(CO3)2", "space_group": "R-3", "property": "effective masses", "method": {"name": "r²SCAN+U without spin–orbit coupling or phonons, as the bare bands' conductivity masses, averaged over each edge's carriers at 300 K", "program": "The DFT code and BoltzTraP2 26.3.1"}, "notes": ["A carrier's mass is the harmonic mean over directions.", "The distance to the next band is the least at one k-point, among the states within 0.1 eV of the edge.", "The masses are averaged over magnetic domains.", "The moments are held in their order, which a real crystal may have lost at 300 K. Another order, even of nearly the same energy, can halve or double a heavy mass.", "Values are capped at 50 mₑ. A heavier mass is only rough, and the interpolation's noise can make it far too light.", "These masses can depend strongly on the U, and with the same U two codes differed by a quarter in one of our tests. Real carriers in such a crystal may hop as small polarons, which are left out.", "The remaining notes are on the crystal's structure and ground state.", "A non-collinear magnetic order, of which none was calculated, may be lower.", "In our tests on oxides, the gap in r²SCAN with a U missed measured ones by 0.5 eV on average, and was about as often too wide as too narrow.", "r²SCAN+U can choose the wrong magnetic order, or give one to a crystal that really has none."], "caution": "Some of these results are doubtful; see the notes after them.", "structure": {"cell": {"a": 4.849, "c": 19.102}, "sites": [["Tl", "3a", 0, 0, 0], ["Fe", "3b", 0, 0, 0.5], ["C", "6c", 0, 0, 0.2256], ["O", "18f", 0.0453, 0.4341, 0.8941]], "relaxed_in": "r²SCAN+U (U = 2.5 eV on Fe)", "starting_structure": "a guess, made by putting other elements into another crystal's structure, and relaxing or resizing it with learned potentials"}, "values": {"electron_mass_mₑ": 8.0, "electron_masses_by_direction_mₑ": {"in the ab plane": 5.4, "along c": "over 50"}, "electron_density_of_states_mass_mₑ": 15, "effective_density_of_conduction_states_at_300_K_per_cm3": 1.4e+21, "distance_to_the_next_conduction_band_of_its_spin_eV": 0.02, "hole_mass_mₑ": 4.2, "hole_masses_by_direction_mₑ": {"in the ab plane": 3.7, "along c": 5.6}, "hole_density_of_states_mass_mₑ": 7.4, "effective_density_of_valence_states_at_300_K_per_cm3": 5.1e+20, "distance_to_the_next_valence_band_of_its_spin_eV": 0.0}, "ground_state": {"method": "r²SCAN+U", "program": "dft", "energy_above_hull_meV_per_atom": 0, "magnetic_order": "antiferromagnetic"}, "notes_on_the_results": {"notes": ["Electrons: 5.36 mₑ in the ab plane and 320 along c, with a harmonic mean of 7.98. Their density-of-states mass, with all bands and valleys, is 14.5 mₑ. At the edge's own wavevector, the next band of its spin lies 0.09 eV higher. Among the states within 0.1 eV of the edge, that vertical distance falls to about 0.02 eV.", "The magnetic cell is twice as large as the crystal's primitive cell. That folds the bands, so the next band can be the same one, brought from another wavevector."], "on_the_method": {"known_error": "We have no test on magnets or on bands as narrow as its electrons' and holes', whose masses depend strongly on the functional and the U, and whose real carriers often hop as small polarons."}}, "run_times": {"this_property": ["r²SCAN+U single point with band energies, 6 runs (20 atoms, 196 k-points, spin-polarised): from 22 s (bands at 2 k-points) to 66 s (bands at 320 k-points) on 16 vCPUs (AMD EPYC), summing to 4.7 min.", "BoltzTraP2, band interpolation and Boltzmann transport (20 atoms, 14 bands, 644 irreducible k-points): 14 s on 4 vCPUs (AMD EPYC).", "Together these used 76 vCPU-minutes."]}}